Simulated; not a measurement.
{"formula": "Cs2Pd3Se4", "space_group": "Fmmm", "property": "electronic permittivity and Born charges", "method": {"name": "HSE06 perturbation theory, with the ions held, on the structure from r²SCAN+rVV10", "program": "dft", "known_error": "In our tests of HSE06 on 19 crystals without moments, the electronic permittivity was typically 2% from the measured one, and at worst 35% too low."}, "notes": ["The indices and the reflectance, at normal incidence, hold well below the gap and above the vibrations, and the polarisability is by Clausius and Mossotti's relation. A single permittivity is a mean over directions, and the single index and the reflectance follow from the mean electronic permittivity. The principal indices are listed lowest first, and the birefringence is their spread.", "Tensors have x along a and y in the plane of a and b, and a Born tensor is that of the atom at its site's listed position, with a row for each direction of the field. An element's sites are numbered in the structure's order.", "The structure's stability wasn't tested in HSE06.", "The remaining notes are on the crystal's structure and ground state.", "The gap in r²SCAN+rVV10 is typically 20 to 30% too narrow, by our tests."], "caution": "Some of these results are doubtful; see the notes after them.", "structure": {"cell": {"a": 6.489, "b": 11.108, "c": 14.085}, "sites": [["Cs", "8i", 0, 0, 0.346], ["Pd", "4a", 0, 0, 0], ["Pd", "8e", 0.25, 0.25, 0], ["Se", "16m", 0, 0.1677, 0.1152]], "relaxed_in": "r²SCAN+rVV10", "starting_structure": "a calculated one from the Materials Project"}, "values": {"electronic_permittivity": 6.38, "refractive_index": 2.52, "principal_refractive_indices": [2.199, 2.659, 2.687], "birefringence": 0.488, "reflectance_below_the_gap": 0.187, "electronic_polarisability_Å3_per_formula_unit": 38.9, "electronic_permittivity_tensor": [[7.07, 0, 0], [0, 7.22, 0], [0, 0, 4.84]], "born_charges_e": [{"site": "Cs", "mean": 1.51, "tensor": [[1.47, 0, 0], [0, 1.68, 0], [0, 0, 1.38]]}, {"site": "Pd1", "mean": 0.5, "tensor": [[-0.27, 0, 0], [0, 1.38, 0], [0, 0, 0.39]]}, {"site": "Pd2", "mean": 0.51, "tensor": [[0.98, 0.79, 0], [0.82, 0.14, 0], [0, 0, 0.41]]}, {"site": "Se", "mean": -1.14, "tensor": [[-1.16, 0, 0], [0, -1.26, 0.13], [0, 0.05, -0.99]]}]}, "ground_state": {"method": "r²SCAN+rVV10", "program": "dft", "energy_above_hull_meV_per_atom": 0, "magnetic_order": "none"}, "notes_on_the_results": {"notes": ["Where the gap without exact exchange is narrow or closed, as it is here, HSE06's electronic permittivity can be far off.", "The remaining notes are on the crystal's structure and ground state.", "An estimate puts this formula's other structure higher. It rests on a stored DFT result in the DFT code's r²SCAN, shifted by a fit to the scale of the DFT code's r²SCAN+rVV10. Only the shift depends on a structure that a learned potential relaxed."]}, "run_times": {"this_property": ["HSE06 single point (9 atoms, 32 k-points): 14 s on 16 vCPUs (AMD EPYC).", "HSE06 DFPT permittivity and Born charges with their ground state (9 atoms, 32 k-points, further k-points of its own for the field's response): 58 s on 32 vCPUs (AMD EPYC).", "Together these used 35 vCPU-minutes."]}}